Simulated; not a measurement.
{"formula": "ScBi", "space_group": "Fm-3m", "property": "surface energy and work function", "of": {"face": "(1 1 0)", "termination": "ScBi, with ScBi at 2.12 Å beneath it as cut"}, "method": {"name": "r²SCAN+rVV10 on a slab", "program": "dft", "known_error": "In our r²SCAN tests, work functions were 0.2 eV too low on average and up to 0.7 (37 faces of 16 crystals), and five elements' mean surface energies within 21% of measurement; compounds' are untested."}, "notes": ["The surface stress is rough: in our test on one face of a metal, it went from 0.8 to 1.9 N/m with the mesh and the thickness.", "The cut breaks 15.8 Sc–Bi (2.99 Å) bonds per nm², for the two new faces together.", "The slab is bare and stoichiometric. A learned potential (PET-OMat) chose its cut and starting positions, from which r²SCAN+rVV10 relaxed it. A reconstruction may have been missed, and no other thickness was tried.", "The values leave out spin–orbit coupling.", "The remaining notes are on the crystal's structure and ground state.", "A real form can lie above another if it is made at high pressure or temperature. DFT can also misrank two forms, as r²SCAN puts rutile above anatase, and hcp Co above bcc."], "structure": {"cell": {"a": 5.983}, "sites": [["Sc", "4a", 0, 0, 0], ["Bi", "4b", 0.5, 0.5, 0.5]], "relaxed_in": "r²SCAN+rVV10", "starting_structure": "a calculated one from the Materials Project", "slab": {"atoms": 14, "thickness_A": 14.8, "surface_cell": {"a": 4.23, "b": 5.98, "gamma": 90.0}}}, "values": {"surface_energy_J_per_m2": 1.17, "work_function_eV": 4.14, "tensile_surface_stress_averaged_over_directions_N_per_m": 1.5, "outer_atoms_move_out_from_slab_middle_A": {"Sc": -0.24, "Bi": 0.24}}, "ground_state": {"method": "r²SCAN+rVV10", "program": "dft", "energy_above_hull_meV_per_atom": 6, "magnetic_order": "none"}, "notes_on_the_results": {"notes": ["Another cut of this face gives 0.98 J/m².", "The remaining notes are on the crystal's structure and ground state.", "The crystal lies 6 meV per atom above another structure of this formula, one from our own calculations in space group P6_3/mmc.", "Spin–orbit coupling takes the ground state's density of states at the Fermi level from 0.16 to 0.19 per eV per atom."]}, "run_times": {"this_property": ["The learned potential PET-OMat, first guess at the structure, which DFT may not use (2 atoms): 10 s on 4 vCPUs (AMD EPYC).", "The learned potential PET-OMat, screening and relaxations of candidate slabs, 3 runs (at most 112 atoms): from 19 s to 29 s (both of those: 1 face) on 16 vCPUs, summing to 72 s.", "r²SCAN+rVV10 relaxation in a fixed cell (10 atoms, 81 k-points, cell with vacuum, 4 steps): 12 s on 4 vCPUs (AMD EPYC 9R45).", "r²SCAN+rVV10 relaxation in a fixed cell, 3 runs (cell with vacuum): from 18 s (14 atoms, 63 k-points, 4 steps) to 40 s (28 atoms, 35 k-points, 5 steps) on 16 vCPUs (AMD EPYC), summing to 94 s.", "r²SCAN+rVV10 single point, 5 runs: from 14 s (2 atoms, 3,718 k-points) to 50 s (4 atoms, 2,170 k-points) on 4 vCPUs, summing to 2.7 min.", "r²SCAN+rVV10 single point, 3 runs (cell with vacuum): from 21 s (14 atoms, 130 k-points) to 65 s (20 atoms, 104 k-points) on 16 vCPUs (AMD EPYC), summing to 2.2 min.", "Together these used 91 vCPU-minutes.", "These runs were for 4 cuts of its faces together."]}}